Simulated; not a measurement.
{"formula": "KGaTi2O6", "space_group": "C2/c", "property": "refractive index and optical absorption", "method": {"name": "r²SCAN by independent particles, moved to HSE06's gap, without excitons, local fields, phonons or spin–orbit coupling", "program": "dft", "known_error": "In our tests on 54 crystals with direct gaps over 1.2 eV, it missed the refractive index measured below the gap by 3% on average, while Abbe numbers were about a quarter too high, and absorption near the edge was often only half the measured."}, "notes": ["The onsets share the error of HSE06's gap. In our tests on 35 oxides of early transition metals to which it gave over 4 eV, HSE06's gap was always wider than the measured one, mostly an edge of absorption, by 1.0 eV on average.", "Coordinates of k are in the reciprocal axes of the conventional cell.", "The remaining notes are on the crystal's structure and ground state.", "In a wide-gap oxide of Ti, V, Nb, Ta, Mo or W, the gap in r²SCAN is typically 0 to 15% below the measured edge of absorption, by our tests."], "values": {"refractive_index_at_long_wavelengths": 1.84, "electronic_permittivity": 3.37, "refractive_index_at_589_nm": 1.88, "refractive_index_at_589_nm_by_polarisation": {"at 31° from c": 1.84, "along b": 1.88, "at 53° from a": 1.9}, "birefringence_at_long_wavelengths": 0.059, "birefringence_at_589_nm": 0.064, "abbe_number": 30, "onset_of_direct_absorption_at_1_per_μm_eV": 5.18, "onset_above_band_gap_eV": 0.02, "onset_of_direct_absorption_at_10_per_μm_eV": 5.35, "direct_absorption_at_589_nm_per_μm": 0, "efficiency_of_an_ideal_solar_cell_0.5_μm_thick_by_direct_absorption_percent": 0.0}, "structure": {"cell": {"a": 9.213, "b": 11.502, "c": 6.181, "beta": 112.55}, "sites": [["K", "4e", 0, 0.1047, 0.25], ["Ga", "4e", 0, 0.7992, 0.25], ["Ti", "8f", 0.1433, 0.421, 0.1577], ["O", "8f", 0.0782, 0.2823, 0.0231], ["O", "8f", 0.1195, 0.4608, 0.4444], ["O", "8f", 0.1461, 0.0987, 0.7217]], "relaxed_in": "r²SCAN", "starting_structure": "a calculated one from the Alexandria database"}, "ground_state": {"method": "r²SCAN", "program": "dft", "energy_above_hull_meV_per_atom": 56, "magnetic_order": "none"}, "notes_on_the_results": {"notes": ["Every transition is moved up by 1.21 eV, which makes the least direct gap 5.18 eV, as in HSE06. The band gap in HSE06 is 5.16 eV, and without phonons nothing is absorbed between the two.", "The transition across r²SCAN's least direct gap, at a point near k = (0, 0.67, 0), is weak: its Kane energy 2|p|²/m is 0.08 eV, as a mean over polarisations. The first transition at that point whose mean Kane energy is 1 eV or more lies 1.32 eV higher.", "Some polarisation reaches 1 per μm at 5.18 eV, and at 5.34 eV all of them do, a spread of 0.16 eV. The first polarisation lies at 4° from c and the last perpendicular to the bc plane, 85° apart.", "Up to 12 eV, the mean ε₂, smoothed by 0.1 eV, has peaks of 4.3 at 6.2 eV, 4.1 at 6.7 eV and 4.5 at 8.6 eV."]}, "run_times": {"this_property": ["HSE06 single point with band energies (20 atoms, 3×3×3 k-mesh, bands at 9 k-points): 30 s on 16 vCPUs (Intel Xeon).", "r²SCAN single point with independent-particle optics (20 atoms, 60 k-points, 30-point k-mesh for the optics, 166 bands, k·p interpolation between the k-points): 74 s on 4 vCPUs (Intel Xeon).", "r²SCAN single point with independent-particle optics (20 atoms, 60 k-points, 1 k-point for the optics, 56 empty bands): 37 s on 4 vCPUs (Intel Xeon).", "Together these used 15 vCPU-minutes."]}}